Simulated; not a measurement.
{"formula": "NbV2S6", "space_group": "C2/m", "property": "magnetocrystalline anisotropy and orbital moments", "method": {"name": "r²SCAN with spin–orbit coupling, in the projected form, by second variation, summed by tetrahedra", "program": "dft", "known_error": "On 20 ferromagnetic metals in our tests, given their measured structures and orders, it had the measured easy direction for 16 and the anisotropy constant within a factor of two for 10, but another order can reverse its sign. r²SCAN has no unique form for spins that can tilt. On 60 random magnets with small cells, in the DFT code but with smearing, older PAW data and coarser k-meshes, the spin–orbit part in its multicollinear form, which we trust less, differed from the projected form's by a median of 21%, and had the other sign for 6. In the projected form, second variation came within 10% of self-consistent runs for 56 of the 58 of those that had both."}, "notes": ["The anisotropy is for 0 K, and includes the dipolar energy. We haven't tested the orbital moments against measurements.", "An element's sites are numbered as they come in the structure.", "The remaining notes are on the crystal's structure and ground state.", "Without a U, r²SCAN+rVV10 can turn an insulating sulfide or selenide with moments into a metal, as r²SCAN did GaV₄S₈ in our tests, though most such metals had no gap in HSE06 either.", "r²SCAN+rVV10 can give a metal moments that are too large, or that the real one lacks, and can choose the wrong order."], "caution": "Some of these results are doubtful; see the notes after them.", "structure": {"cell": {"a": 15.25, "b": 3.324, "c": 7.113, "beta": 108.57}, "sites": [["Nb", "2a", 0, 0, 0], ["V", "4i", 0.3257, 0, 0.6584], ["S", "4i", 0.1689, 0, 0.0959], ["S", "4i", 0.1672, 0, 0.5756], ["S", "4i", 0.4958, 0, 0.7448]], "relaxed_in": "r²SCAN+rVV10", "starting_structure": "a calculated one from the Alexandria database"}, "values": {"anisotropy_constant_MJ_per_m3": 0.0065, "anisotropy_energy_meV_per_magnetic_atom": 0.0035, "easy_axis": "[0.14 0 1]", "hard_axis": "[1 0 0.06]", "direction_is_clear_of_the_k_point_error": false, "spin_magnetisation_T": 0.18, "orbital_moments_μB": {"spins along [0.14 0 1]": {"Nb": -0.004, "V": -0.022, "S1": 0.002}, "spins along b": {"Nb": -0.003, "V": -0.018, "S1": 0.002}}}, "ground_state": {"method": "r²SCAN+rVV10", "program": "dft", "energy_above_hull_meV_per_atom": 56, "magnetic_order": "ferromagnetic", "kind_of_order_is_decided_in_this_method": false}, "notes_on_the_results": {"notes": ["Spin–orbit coupling is added to the collinear state by second variation. In r²SCAN the spin moments within atomic spheres are Nb 0.11, V 1.19, S1 −0.05, S2 −0.09 μB.", "The easiest direction comes out as [0.14 0 1]. Spins along b cost 0.0035 meV per magnetic atom more, and along [1 0 0.06], the hardest, 0.0288. The barrier between the first two is K = 0.0065 MJ/m³, to within about 0.0041 from the k-points and how they are summed. K is too near its error, so which direction is easier isn't settled.", "In meV per magnetic atom, the energy along b less that along [0.14 0 1] is made of +0.0101 from spin–orbit coupling in second variation with smearing, −0.0012 from removing the smearing and −0.0055 from the dipolar fields between the atoms (without a sample's shape). Half the change in each element's spin–orbit energy is Nb −0.0102, V +0.0186, S +0.0017. That splits what two elements cause together equally between them, and would add up to the first part if second order were exact.", "Orbital moments are means over a site's atoms, projected on orthogonalised (Löwdin) atomic orbitals, in second variation, and positive where parallel to the atom's spin.", "The anisotropy field 2|K|/M would be 0.090 T and the hardness 0.50, but no field, magnetic hardness or energy product is given as a value, since K's sign isn't settled.", "The dipolar part is summed over the spin density of the run without spin–orbit coupling. It leaves out each atom's field on itself, taking an atom to be all the points that lie nearest to it. With touching spheres as the atoms, it would be −0.0050 meV per magnetic atom, in place of −0.0055.", "In its projected form, r²SCAN sees the spin density only along the direction that is being tested, so a tilt of the spins away from that direction has no exchange field.", "The finest k-mesh has 2,304 points. The directions' energies are summed on it by tetrahedra, which have no smearing but converge more slowly with the k-mesh. The density, the spin and orbital moments and the elements' shares have a Gaussian smearing of 0.1 eV. The PAW data and the cutoff, of 429 eV, are the defaults of the DFT code.", "The remaining notes are on the crystal's structure and ground state.", "The search of magnetic orders also led to another form, with space group P-1 and 19.35 Å³ per atom, which is 10 meV per atom lower, and which the energy above the hull doesn't count.", "The magnetic order is undecided, since the lowest states are too close to rank with confidence."]}, "run_times": {"this_property": ["r²SCAN single point (9 atoms, 288 k-points, spin-polarised): 14 s on 4 vCPUs (AMD EPYC).", "NumPy and SciPy, dipolar sum over the spin density: 3 s on 4 vCPUs (AMD EPYC).", "r²SCAN single point with force-theorem magnetic anisotropy, continued from the converged state (9 atoms, 288 k-points, 2,304-point k-mesh for the non-self-consistent bands, spin-polarised): 2.0 min on 4 vCPUs (AMD EPYC).", "Together these used 9.3 vCPU-minutes."]}}